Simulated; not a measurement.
{"formula": "Rh3Sn2S2", "space_group": "R-3m", "property": "surface energy and work function", "of": {"face": "(0 0 0 1)", "terminations": ["Sn, with S at 0.61 Å beneath it as cut", "S, with Rh3Sn at 1.61 Å beneath it as cut"]}, "method": {"name": "r²SCAN on a slab", "program": "dft", "known_error": "In our r²SCAN tests on four faces of Fe and Ni, work functions were 0.25 to 1.0 eV too low, and Fe's mean surface energy matched measurement; other magnets' are untested."}, "notes": ["The slab was started in the crystal's magnetic order, and no other was tried at the face.", "The surface stress is rough: in our test on one face of a metal, it went from 0.8 to 1.9 N/m with the mesh and the thickness.", "The cut breaks 10.7 Rh–Sn (2.76 Å) and 7.1 Sn–S (2.82 Å) bonds per nm², for the two new faces together.", "The slab's two sides differ, so its energy and stress are their means, and any pair of numbers is in the order of the terminations.", "The slab is bare and stoichiometric. A learned potential (PET-OMat) chose its cut and starting positions, from which r²SCAN relaxed it, with its middle held. A reconstruction may have been missed, and no other thickness was tried.", "The values leave out spin–orbit coupling."], "caution": "The crystal's structure or ground state is in some doubt; see the notes after the results.", "structure": {"cell": {"a": 5.692, "c": 13.306}, "sites": [["Rh", "9d", 0.5, 0, 0.5], ["Sn", "3a", 0, 0, 0], ["Sn", "3b", 0, 0, 0.5], ["S", "6c", 0, 0, 0.2877]], "relaxed_in": "r²SCAN", "starting_structure": "a calculated one from the Materials Project", "slab": {"atoms": 21, "thickness_A": 13.3, "surface_cell": {"a": 5.69, "b": 5.69, "gamma": 120.0}}}, "values": {"mean_surface_energy_J_per_m2": 0.62, "work_function_eV": [4.42, 5.54], "mean_tensile_surface_stress_averaged_over_directions_N_per_m": 1.3, "outer_atoms_move_out_from_slab_middle_A": [{"Sn": -0.03}, {"S": -0.04}]}, "ground_state": {"method": "r²SCAN", "program": "dft", "energy_above_hull_meV_per_atom": 15, "magnetic_order": "ferromagnetic", "kind_of_order_is_decided_in_this_method": false}, "notes_on_the_results": {"notes": ["Another cut of this face gives 0.53 J/m².", "The remaining notes are on the crystal's structure and ground state.", "The magnetic order is undecided, since the lowest states are too close to rank with confidence. DFT often gives a metal weak moments that the real one lacks, so this one's may not be real."]}, "run_times": {"this_property": ["The learned potential PET-OMat, first guess at the structure, which DFT may not use (7 atoms): 10 s on 4 vCPUs (AMD EPYC).", "The learned potential PET-OMat, screening and relaxations of candidate slabs, 3 runs (at most 96 atoms): from 45 s (1 face) to 4.2 min (12 faces) on 16 vCPUs (AMD EPYC), summing to 5.9 min.", "r²SCAN relaxation in a fixed cell, 7 runs (spin-polarised, cell with vacuum): from 30 s (21 atoms, 49 k-points, 5 steps) to 3.5 min (42 atoms, 28 k-points, 6 steps) on 16 vCPUs (AMD EPYC), summing to 13 min.", "r²SCAN single point, 14 runs: from 30 s (14 atoms, 900 k-points) to 2.2 min (14 atoms, 900 k-points, spin-polarised) on 16 vCPUs (AMD EPYC), summing to 15 min.", "r²SCAN single point (7 atoms, 1,700 k-points): 58 s on 4 vCPUs (AMD EPYC).", "Together these used 9.1 vCPU-hours.", "These runs were for 4 cuts of its faces together."]}}